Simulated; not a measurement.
{"formula": "Cs2Pb2TeSe2", "space_group": "C2/m", "property": "spin–orbit splittings at the band edges", "method": {"name": "r²SCAN with spin–orbit coupling", "program": "dft", "known_error": "In our tests on 11 semiconductors with no atom heavier than tellurium, r²SCAN's split-off energies were typically 5% under the measured ones (in Carrier and Wei, arXiv:cond-mat/0403409), while its gaps are usually too narrow, and its spin splittings have had only one test against measurement (Sakano et al., arXiv:1205.3005)."}, "notes": ["The bands, and so the gap, were made self-consistent with spin–orbit coupling, with no atom moved.", "The crystal has an inversion, which with time reversal keeps every level twofold, so no band's spins are split.", "The remaining notes are on the crystal's structure and ground state.", "The ground state's two gaps alone don't show whether spin–orbit coupling has inverted the bands.", "Without spin–orbit coupling, the gap in r²SCAN+rVV10 of a compound of Pb, Bi or Po can be far wider than the real one, as it is in PbTe and Bi₂Te₃.", "With spin–orbit coupling a gap in r²SCAN+rVV10 is usually too narrow, unless the bands are inverted, so it needn't be nearer the real one than the gap without."], "caution": "Some of these results are doubtful; see the notes after them.", "values": {"r²SCAN_gap_without_the_coupling_eV": 0.48, "r²SCAN_gap_with_the_coupling_eV": 0.29, "valence_top_at": "Γ", "conduction_bottom_at": "Γ", "valence_spin_splitting_meV": 0, "valence_spin_splitting_coefficient_α_eV_Å": 0, "conduction_spin_splitting_meV": 0, "conduction_spin_splitting_coefficient_α_eV_Å": 0}, "structure": {"cell": {"a": 13.896, "b": 4.272, "c": 10.37, "beta": 118.81}, "sites": [["Cs", "4i", 0.4388, 0, 0.6593], ["Pb", "4i", 0.2416, 0, 0.128], ["Te", "2a", 0, 0, 0], ["Se", "4i", 0.1829, 0, 0.6683]], "relaxed_in": "r²SCAN+rVV10", "starting_structure": "a calculated one from the Alexandria database"}, "ground_state": {"method": "r²SCAN+rVV10", "program": "dft", "energy_above_hull_meV_per_atom": 47, "magnetic_order": "none"}, "notes_on_the_results": {"notes": ["In so narrow a gap the coupling may have inverted the bands, which this calculation doesn't check.", "Without the coupling, the conduction edge at Γ has three levels within 2.05 eV. With it, the second pair of levels there lies 1.53 eV higher than the first, and the third 2.42 eV higher. The closest fit to one threefold level has a split-off energy of 1.08 eV. That doesn't count as a value, since levels so far apart may be unrelated, and fit by chance.", "Without the coupling, the valence edge isn't a threefold level that lies clear of the other bands, so it gets no split-off energy."]}, "run_times": {"this_property": ["r²SCAN single point, 2 runs (7 atoms): 6 s (36 k-points) and 17 s (144 k-points) on 4 vCPUs (Intel Xeon).", "r²SCAN single point with band energies (7 atoms, 108 k-points, bands at 140 k-points): 8 s on 16 vCPUs (Intel Xeon).", "r²SCAN single point with band energies (7 atoms, 108 k-points, bands at 12 k-points): 14 s on 4 vCPUs (Intel Xeon).", "r²SCAN+SOC single point with band energies (7 atoms, 81 k-points, with a search for the band edges over many further k-points): 15 s on 16 vCPUs (Intel Xeon).", "Together these used 8.6 vCPU-minutes."]}}